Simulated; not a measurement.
{"formula": "ScTaO4", "space_group": "P2/c", "property": "barrier to an ion's migration", "of": {"ion": "Sc", "charge": 3, "mechanism": "vacancy", "path": "the easiest"}, "method": {"name": "HSE06 in a supercell, on paths from nudged elastic bands in the learned potential PET-MAD", "program": "The DFT code, with UPET 0.3.1 and ASE 3.30 for the paths", "known_error": "In our tests on 21 barriers of charged defects in insulators, nearly all of them vacancies, HSE06 missed the measured one by 0.16 eV on average and was too low in 17, where r²SCAN missed by 0.13 eV; none of those had a charge of over 2, for which supercells err more."}, "notes": ["The barrier is the least energy, above the lowest form of one isolated vacancy, at which the hops that were found join into an endless path. The energy to make the vacancy, its binding to other defects, and zero-point motion are left out.", "The potential's own values come from structures that the learned potential PET-MAD relaxed and DFT didn't. The potential was trained on r²SCAN, and has no notion of charge.", "HSE06 samples the supercell's whole zone with one special k-point.", "Within one search, any second potential only recalculates the energies, with no atom moved, and its figures aren't given here.", "Fixed settings of the search for hops, unless a run says otherwise: BFGS relaxes the defect's forms to 0.015 eV/Å or for 150 steps, whichever comes first. A band starts with 5 to 9 images between its ends, and has springs of 1 eV/Å² and the improved tangent. FIRE moves it to 0.3 eV/Å or for 25 steps, and then, with its top image climbing and looser limits for the others, to 0.04 eV/Å or for 80 steps. A band that passes a resting place is split there. A top image that hasn't settled is then moved on its own, by BFGS. A hop is given up if its ends relax to other places, if over 0.12 eV/Å is left on its top image, or if an atom jumps over 2.2 Å between images. In a larger cell BFGS relaxes each form and saddle to 0.01 eV/Å or for 110 steps, with a saddle kept from moving along its band. Any band still running 120 minutes into the search is stopped, and so is any relaxation at 180 minutes.", "Fixed settings of DFT's correction of a hop: it takes up to 10 quasi-Newton steps, which start from the potential's force constants and move no atom over 0.2 Å. They end once the next is predicted to change the energy by under 0.02 eV, or 0.06 after the last that is allowed, and that change is added. A saddle whose first forces reach 0.15 eV/Å (rms) is also tested by a step off it, if any step is left. HSE06 takes its own such steps after the semilocal functional's, from that one's geometry and force constants wherever it has settled the cell.", "The values leave out spin–orbit coupling.", "The remaining notes are on the crystal's structure and ground state.", "In a wide-gap oxide of Ti, V, Nb, Ta, Mo or W, the gap in r²SCAN is typically 0 to 15% below the measured edge of absorption, by our tests."], "caution": "Some of these results are doubtful; see the notes after them.", "structure": {"cell": {"a": 4.807, "b": 5.69, "c": 5.11, "beta": 91.42}, "sites": [["Sc", "2e", 0, 0.1771, 0.25], ["Ta", "2f", 0.5, 0.6778, 0.25], ["O", "4g", 0.2358, 0.1159, 0.5944], ["O", "4g", 0.2824, 0.3932, 0.0646]], "relaxed_in": "r²SCAN", "starting_structure": "a calculated one from the Materials Project"}, "values": {"barrier_eV": 2.38, "path_crosses_the_crystal": "along c", "hops_calculated_in_DFT": [{"between": "two Sc sites", "length_Å": 3.25, "direction": "in the bc plane", "saddle_above_the_lowest_form_eV": 2.38}], "neighbours_of_the_moving_ion": {"at_the_limiting_saddle": "3 O at 1.87 to 1.98 Å", "nearest_other_atom_there": "O at 2.19 Å", "nearest_O_there_had_they_not_moved": "1.51 to 1.84 Å", "nearest_O_when_it_is_on_its_lattice_site": "6 at 2.08 to 2.18 Å"}, "by_the_learned_potential_alone": {"barrier_without_size_correction_eV": null, "energies_along_the_limiting_hop_without_size_correction_eV": [1.01, 1.16, 0.92, 0.04, 0.0, 0.4, 1.14, 1.55, 0.5, 0.01, 0.09, 1.02, 1.16, 1.01], "limiting_hop_bows_by_Å": 0.6}}, "ground_state": {"method": "r²SCAN", "program": "dft", "energy_above_hull_meV_per_atom": 0, "magnetic_order": "none"}, "notes_on_the_results": {"notes": ["The supercell has 48 atoms and repeats every 9.0 Å, with the crystal's lattice held. The vacancy is made by removing Sc³⁺, against a uniform background charge, so no polaron goes with it. A real vacancy may take a lower charge than that. The lattice is r²SCAN's, and HSE06's own could give another barrier. The potential has no notion of charge, so its own energies may be those of another charge.", "The barrier isn't corrected for the strain between the defect and its periodic copies, which is often worth 0.1 eV. The potential's correction, from a cell of 288 atoms (15.3 Å), wasn't applied, since the potential is too far from HSE06 here. By a sum over point charges, the charge's interaction with its copies makes the barrier too high by about 2.3 eV divided by the static permittivity, which wasn't calculated.", "In the potential, and before any correction for the cell's size, the limiting hop has a resting place on the way, 1.55 eV below the saddle.", "For comparison, r²SCAN by the DFT code puts the limiting saddle 2.42 eV above the same form of the vacancy, in the same supercell, where HSE06 has 2.38.", "On the vacancy as r²SCAN had relaxed it, HSE06 found forces of 0.16 eV/Å (rms), and took 1 step, which moved atoms by up to 0.05 Å. On the saddle as r²SCAN had relaxed it, HSE06 found forces of 0.16 eV/Å (rms), and took 4 steps, which moved atoms by up to 0.10 Å.", "In the potential the limiting hop starts and ends above the vacancy's lowest form, with the atoms round it relaxed differently. DFT started the vacancy only from the potential's lowest form, which needn't be the lowest in DFT.", "The potential's own barrier has no value, since the top of a hop that may decide the barrier changes from 1.55 to 0.00 eV between supercells of 48 and 288 atoms. Taken as they stand, its energies give 1.55 eV in this supercell.", "The search follows a limited number of forms and hops, and can miss a lower path. Of 7 candidate hops, 3 were followed to a saddle.", "The remaining notes are on the crystal's structure and ground state.", "Learned potentials relaxed some other structures of this formula and put them higher, and DFT didn't calculate them, so one may still be lower."]}, "run_times": {"this_property": ["HSE06 single point, 9 runs: from 15 s (12 atoms, 24 k-points) to 1.7 min (47 atoms, 1 k-point, charged cell) on 16 vCPUs, summing to 6.4 min.", "r²SCAN single point, 21 runs: from 3 s (12 atoms, 24 k-points) to 33 s (47 atoms, 1 k-point, charged cell) on 4 vCPUs (AMD EPYC), summing to 5.6 min.", "The learned potential PET-MAD, relaxations and nudged elastic bands for a vacancy's hops (47 atoms, at least 3 paths, minima and saddles relaxed again with 287 atoms): 8.5 min on 16 vCPUs (AMD EPYC).", "The learned potential PET-MAD, finite-difference Hessian to precondition DFT's steps, 2 runs (47 atoms): 35 to 36 s each on 4 vCPUs (Intel Xeon).", "Together these used 4.4 vCPU-hours."]}}